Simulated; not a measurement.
{"material": "amorphous In₂O₃", "defect": "interstitial Li", "method": "These results are calculated by density functional theory, in the hybrid HSE06 unless a key names another functional. The film is modelled by 6 periodic cells, with no surface, which were chosen from 8 for a low energy and a wide gap. First the learned potential PET-MAD-S 1.6 quenched them from the melt at about 60 K/ps, with springs to keep hot anions from pairing. r²SCAN then aged each by keeping whichever of over 100 local disturbances lowered it, and r²SCAN+rVV10 relaxed it to zero stress. Plain r²SCAN then relaxed its atoms once more. Each site is a random hollow of a cell. The film only relaxes about the defect, and isn't melted or annealed with it, so an impurity that was there during growth may be bonded otherwise. The search can move the defect by a bond or more, and to another place at each charge. Our plane-wave PAW DFT code relaxed each charge at fixed volume and spin, first in r²SCAN (500 eV) from distorted starts and from the neighbouring charges' structures, and then in HSE06 (450 eV) from the best of those, at the k-point (¼, ¼, ¼), with Γ too for the band edges. Spin–orbit coupling and zero-point motion are left out. Charged cells have Kumagai and Oba's correction, and vertical levels that of Gake et al., both in our own code, with the film's dielectric constants from perturbation theory in r²SCAN, at Γ in one to three of its cells.", "known_error": "In our tests, mostly on vacancies, H and main-group guests in oxides and nitrides, a site's thermodynamic level in HSE06 moved by 0.05 eV in VASP at the same structures (root mean square), by 0.2 in a cell four times as large, and by 0.2 with 60% more starts, which moved a mean of six sites by 0.1. Most hardly moved, and a few by 1 eV or more. Those starts moved HSE06's vertical levels by 0.4 eV, and formation energies in both HSE06 and r²SCAN by 0.2, apart from two sites in Si₃N₄. Where we compared them, HSE06's gaps of such cells lay from about 1.5 eV under measured ones (SiO₂ and AlN) to about 1 over (Nb₂O₅), so whether a level near an edge is in a real film's gap isn't settled.", "check_against_measurements": "In HSE06, eleven vertical levels in amorphous oxides were 0.9 eV from measured absorption, photoemission and detrapping energies (root mean square), which misses our bar of 0.6, though an absorption also has the attraction that these leave out. The error in a change was 1.2 eV, against 2.1 for predicting none. HSE06's thermodynamic levels in two silicate glasses failed against redox potentials in melts: under 80% of pairs were in order, and changes were worse than predicting none. A melt compensates each charge and these cells don't, and the errors follow the defect's charge, by about 1 eV for each unit.", "definitions": "A level is the Fermi level at which two relaxed charges are equal in energy, whatever barrier lies between them. A vertical level keeps the atoms of its first charge, and has no attraction between electron and hole. Each method's edges are its own highest filled and lowest empty levels of the same cell with nothing added. They can be tail states, and they and the film's own traps can lie on the miscoordinated atoms that a fast quench leaves. U is the level at which a charge gains an electron less that at which it loses one. It is given only at sites where every carrier is on or beside the defect, and the spin on the Li changes in both steps with no bond between anions made or broken, so its mean needn't be the difference of the mean levels. A carrier counts as spread if under about half of it lies in a sphere of 15 atoms' volume. So small a cell can't hold a shallow, hydrogen-like state. A state with no unpaired electron is spin-restricted. Each method has its own state of each charge, which is the lowest that it found, except that one with a spread carrier has to be 0.7 eV lower to count, and one with a carrier trapped elsewhere 0.5 eV. Charges that weren't tried can be lower, as the film itself can trap further carriers. A bond is any contact within 0.45 Å of the covalent radii's sum that no third atom bridges at over 80°. Formation energies have the Fermi level at the method's own valence edge, and exchange atoms with bcc Li. They leave out what the glass itself gained, where undoing the defect shows a gain. If the Li held all the change, its formal valence would be the charge. An atom's spin or share is that in its Voronoi cell.", "charges_tried": ["+1", "0"], "site": "3 of 6", "place_angstrom": [8.08, 8.91, 5.83], "the_host_cells_atoms_by_number_of_bonds_in_r2scan": {"In": {"5": 12, "6": 27, "7": 3}, "O": {"3": 9, "4": 54}}, "structure_before_relaxing_made_from_the_r2scan_host": {"lattice_angstrom": [[11.157, -0.24, 0.018], [-0.244, 11.034, -0.193], [0.017, -0.194, 11.084]], "positions_angstrom": {"In1": [0.47, 8.95, 3.51], "In2": [3.55, 8.64, 10.26], "In3": [1.09, 5.48, 7.4], "In4": [9.21, 4.5, 9.95], "In5": [7.95, 6.46, 6.85], "In6": [1.01, 10.67, 9.83], "In7": [0.74, 6.39, 1.38], "In8": [0.86, 4.03, 4.41], "In9": [8.56, 1.21, 9.35], "In10": [11.67, 1.39, 7.48], "In11": [6.11, 6.5, 10.21], "In12": [6.25, 3.25, 8.93], "In13": [3.61, 3.58, 2.26], "In14": [5.99, 6.28, 3.59], "In15": [4.14, 3.35, 5.49], "In16": [9.55, 10.64, 0.84], "In17": [5.46, 0.88, 3.47], "In18": [9.49, 3.65, 6.98], "In19": [9.84, 6.18, 4.03], "In20": [6.58, 3.97, 1.04], "In21": [2.51, 0.36, 5.22], "In22": [7.52, 0.49, 6.23], "In23": [6.46, 9.7, 0.56], "In24": [8.75, 7.3, 1.02], "In25": [5.17, 8.95, 5.55], "In26": [7.95, 8.87, 3.91], "In27": [1.12, 2.9, 10.88], "In28": [4.37, 0.89, 0.36], "In29": [7.74, 9.24, 8.67], "In30": [1.61, 0.7, 2.09], "In31": [5.0, 0.0, 8.32], "In32": [10.63, 7.41, 9.22], "In33": [3.22, 5.49, 10.63], "In34": [4.6, 6.03, 7.37], "In35": [2.7, 6.57, 4.72], "In36": [7.37, 3.56, 4.64], "In37": [2.17, 9.01, 7.15], "In38": [3.51, 8.71, 2.14], "In39": [9.76, 3.06, 2.04], "In40": [10.11, 0.87, 4.12], "In41": [3.2, 2.87, 8.47], "In42": [10.21, 9.56, 6.38], "O43": [4.48, 7.74, 3.77], "O44": [10.48, 7.41, 2.28], "O45": [2.34, 7.29, 11.41], "O46": [11.59, 2.15, 3.17], "O47": [0.45, 10.48, 7.79], "O48": [2.77, 2.06, 6.6], "O49": [2.87, 4.49, 3.97], "O50": [7.67, 5.64, 0.16], "O51": [9.03, -0.25, 7.83], "O52": [0.63, 6.06, 5.23], "O53": [3.76, 10.48, 6.22], "O54": [8.0, 10.67, 10.46], "O55": [8.98, 1.17, 2.35], "O56": [1.64, 1.67, 9.26], "O57": [5.71, 4.85, 5.12], "O58": [0.26, 1.12, 0.41], "O59": [8.79, 10.46, 4.99], "O60": [6.82, 1.4, 8.03], "O61": [1.27, 7.44, 8.21], "O62": [9.19, 7.98, 7.71], "O63": [7.86, 4.43, 8.14], "O64": [9.8, 8.12, 4.79], "O65": [3.57, 1.82, 3.9], "O66": [5.04, 8.04, 0.63], "O67": [2.92, 9.96, 8.8], "O68": [5.2, 10.19, 10.09], "O69": [8.83, 2.22, 5.49], "O70": [5.4, 2.26, 1.7], "O71": [1.91, 7.46, 2.98], "O72": [3.68, 7.68, 6.34], "O73": [5.12, 5.07, 2.12], "O74": [2.73, 2.16, 1.0], "O75": [2.94, 5.16, 6.44], "O76": [2.05, 4.72, 1.01], "O77": [7.92, 3.87, 2.69], "O78": [4.59, 1.72, 9.54], "O79": [6.85, 7.59, 5.31], "O80": [4.83, 3.87, 7.57], "O81": [2.47, 10.46, 0.33], "O82": [7.9, 6.83, 2.96], "O83": [4.1, 6.83, 9.28], "O84": [-0.35, 10.62, 2.59], "O85": [10.3, 5.34, 8.24], "O86": [6.23, 9.78, 7.26], "O87": [6.24, 10.34, 4.36], "O88": [10.07, 2.36, 8.57], "O89": [10.81, 4.73, 2.88], "O90": [7.68, 2.82, 10.48], "O91": [2.0, 4.4, 9.26], "O92": [10.4, 3.61, 0.18], "O93": [8.73, 5.08, 5.48], "O94": [10.6, 9.11, 10.46], "O95": [0.36, 3.59, 6.43], "O96": [6.38, 6.82, 8.09], "O97": [7.57, 8.02, 10.38], "O98": [6.04, 2.02, 5.14], "O99": [8.12, 9.28, 1.8], "O100": [5.14, -0.52, 1.96], "O101": [1.11, 9.32, 5.44], "O102": [5.18, 4.52, 10.42], "O103": [0.42, 0.77, 5.58], "O104": [10.32, 6.18, 10.9], "O105": [2.32, 10.29, 3.16], "Li106": [8.08, 8.91, 5.83]}}, "gap_in_hse06_ev": 2.2, "gap_in_r2scan_ev": 1.2, "levels": [{"charges": "+1/0", "above_valence_edge_in_hse06_ev": null, "below_conduction_edge_in_hse06_ev": null, "notes_on_hse06": ["Here there is no value, as a carrier is spread over the cell at charge 0."]}], "states_in_hse06": [{"charge": "+1", "unpaired_electrons": 0, "lowest_of_the_charges_tried_at_fermi_levels": "throughout the gap", "formation_energy_in_r2scan_ev": -3.87, "correction_included_in_hse06_ev": 0.16, "bonds_of_the_added_Li": "O at 1.80, O at 1.91, O at 1.94, O at 2.04 Å", "unpaired_electrons_tried_in_either_method": [0], "starts": {"HSE06": 2, "r²SCAN": 6}, "largest_force_ev_per_angstrom": 0.019, "relaxed_positions_of_atoms_that_moved_over_0.15_angstrom": {"In3": [1.02, 5.38, 7.24], "In4": [9.22, 4.34, 10.01], "In5": [8.4, 6.15, 7.32], "In7": [0.81, 6.26, 1.44], "In9": [8.38, 1.26, 9.45], "In10": [11.2, 0.99, 7.68], "In12": [6.09, 3.27, 8.97], "In14": [5.93, 6.49, 3.65], "In15": [4.14, 3.72, 5.41], "In16": [9.54, 10.78, 1.11], "In17": [5.45, 1.1, 3.35], "In18": [9.46, 3.47, 6.97], "In21": [2.55, 0.6, 5.17], "In25": [5.05, 9.24, 5.35], "In29": [8.89, 9.27, 9.19], "In30": [1.7, 0.79, 2.19], "In32": [11.36, 7.06, 9.65], "In33": [3.18, 5.4, 10.33], "In34": [4.73, 6.14, 7.19], "In35": [2.53, 6.85, 4.74], "In36": [7.31, 3.74, 4.67], "In38": [3.56, 8.99, 2.15], "In40": [10.13, 0.84, 4.31], "In41": [3.04, 2.75, 8.23], "In42": [10.37, 9.23, 6.25], "O43": [4.41, 7.95, 3.71], "O45": [1.98, 7.12, 10.88], "O47": [0.42, 10.15, 7.84], "O48": [2.83, 2.34, 6.26], "O51": [9.28, -0.09, 8.07], "O53": [3.58, 10.61, 6.26], "O54": [8.16, 10.73, 10.61], "O55": [8.97, 1.2, 2.57], "O56": [1.51, 1.52, 9.13], "O57": [5.73, 5.18, 5.3], "O58": [0.33, 0.92, 0.45], "O59": [8.83, 10.39, 5.16], "O61": [1.37, 7.3, 8.01], "O62": [9.02, 8.12, 7.48], "O63": [7.88, 4.26, 8.22], "O64": [9.83, 8.1, 4.6], "O65": [3.36, 1.72, 3.5], "O69": [8.66, 2.16, 5.52], "O70": [5.35, 2.36, 1.57], "O71": [2.0, 7.49, 2.76], "O72": [3.8, 7.83, 6.31], "O73": [5.19, 5.06, 2.32], "O74": [2.69, 2.13, 0.84], "O75": [2.93, 5.37, 6.31], "O76": [2.12, 4.68, 0.86], "O78": [4.45, 1.72, 9.41], "O79": [6.73, 7.91, 5.17], "O80": [4.7, 3.99, 7.64], "O81": [2.54, 10.28, 0.45], "O86": [6.17, 9.92, 7.08], "O87": [6.21, 10.71, 4.35], "O88": [9.97, 2.42, 8.71], "O90": [7.53, 2.82, 10.54], "O91": [1.89, 4.27, 9.12], "O92": [10.35, 3.33, 0.22], "O94": [10.62, 8.91, 10.34], "O96": [6.56, 6.77, 8.01], "O98": [5.76, 2.44, 4.89], "O101": [1.18, 8.73, 5.38], "O103": [0.47, 0.54, 5.73], "O104": [10.35, 5.92, 10.99], "Li106": [7.06, 8.35, 7.0]}}, {"charge": "0", "unpaired_electrons": 1, "carriers": "some spread over the cell", "bonds_of_the_added_Li": "O at 1.80, O at 1.91, O at 1.94, O at 2.03 Å", "atoms_with_most_spin": [{"atom": "In10", "spin": 0.02, "from_the_added_atom_angstrom": 5.4, "bonds": "O at 2.10, O at 2.10, O at 2.16, O at 2.24, O at 2.24 Å"}], "other_minima": [{"uncorrected_energy_over_this_in_hse06_ev": 0.24, "unpaired_electrons": 1}], "unpaired_electrons_tried_in_either_method": [1], "starts": {"HSE06": 3, "r²SCAN": 20}, "largest_force_ev_per_angstrom": 0.012, "relaxed_positions_of_atoms_that_moved_over_0.15_angstrom": {"In3": [1.02, 5.38, 7.25], "In4": [9.22, 4.34, 10.01], "In5": [8.4, 6.15, 7.33], "In7": [0.81, 6.25, 1.44], "In9": [8.37, 1.26, 9.46], "In10": [11.2, 0.99, 7.68], "In12": [6.09, 3.27, 8.97], "In14": [5.93, 6.49, 3.65], "In15": [4.14, 3.72, 5.41], "In16": [9.54, 10.77, 1.1], "In17": [5.45, 1.09, 3.35], "In18": [9.45, 3.47, 6.97], "In21": [2.55, 0.6, 5.17], "In25": [5.05, 9.23, 5.35], "In29": [8.89, 9.27, 9.19], "In30": [1.69, 0.79, 2.2], "In32": [11.36, 7.06, 9.65], "In33": [3.18, 5.4, 10.33], "In34": [4.73, 6.14, 7.19], "In35": [2.52, 6.84, 4.75], "In36": [7.31, 3.73, 4.68], "In38": [3.55, 8.98, 2.14], "In40": [10.13, 0.83, 4.31], "In41": [3.03, 2.75, 8.24], "In42": [10.37, 9.23, 6.25], "O43": [4.41, 7.94, 3.72], "O45": [1.98, 7.12, 10.88], "O47": [0.42, 10.15, 7.84], "O48": [2.82, 2.34, 6.26], "O51": [9.28, -0.09, 8.06], "O53": [3.59, 10.61, 6.26], "O54": [8.15, 10.73, 10.61], "O55": [8.96, 1.19, 2.57], "O56": [1.51, 1.51, 9.13], "O57": [5.73, 5.18, 5.3], "O58": [0.33, 0.93, 0.45], "O59": [8.83, 10.39, 5.17], "O61": [1.36, 7.3, 8.01], "O62": [9.02, 8.12, 7.47], "O63": [7.88, 4.26, 8.22], "O64": [9.83, 8.09, 4.6], "O65": [3.36, 1.72, 3.5], "O69": [8.66, 2.15, 5.52], "O70": [5.35, 2.36, 1.58], "O71": [2.0, 7.48, 2.76], "O72": [3.8, 7.83, 6.31], "O73": [5.18, 5.06, 2.32], "O74": [2.69, 2.13, 0.84], "O75": [2.93, 5.37, 6.31], "O76": [2.12, 4.68, 0.86], "O78": [4.45, 1.72, 9.42], "O79": [6.73, 7.91, 5.17], "O80": [4.69, 3.99, 7.64], "O81": [2.54, 10.28, 0.45], "O86": [6.17, 9.91, 7.08], "O87": [6.22, 10.71, 4.35], "O88": [9.97, 2.43, 8.71], "O90": [7.52, 2.82, 10.54], "O91": [1.88, 4.27, 9.12], "O92": [10.34, 3.33, 0.22], "O94": [10.61, 8.92, 10.34], "O96": [6.56, 6.77, 8.01], "O98": [5.75, 2.44, 4.9], "O101": [1.19, 8.72, 5.38], "O103": [0.47, 0.53, 5.72], "O104": [10.35, 5.91, 11.0], "Li106": [7.06, 8.35, 7.0]}}]}